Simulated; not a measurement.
{"fragment": "CH3CC", "formula": "C3H3", "face": "Ti₅Si₃(0001)", "about": "Part of a network of reactions for the thermal atomic layer deposition of Ti5Si3 on itself. The slab was cut from the crystal at rev-vdW-DF2's lattice (a = 7.444, c = 5.105 Å), and is 7.7 Å thick, with its lowest 53% of atoms held and Si and Ti outermost. In rev-vdW-DF2 it had the lowest surface energy of 13 endings of 3 low-index faces that aren't polar, each in its smallest cell, at chemical potentials midway between those of the film's equilibria with its two neighbouring solids. It's a magnet in rev-vdW-DF2, with up to 0.3 μB on an atom, and the learned potentials that proposed its structures take no spin. In rev-vdW-DF2's tests of this slab with Cl, CO and an adatom, a finer k-mesh than the energies' moved an energy of adsorption by up to 0.005 eV (0.2%), and more held layers by 0.08 eV (3.8%), where the percentages are of those energies' mean size. The moments lie in the slab's held underside, and the calculated crystal has none. They vary by a few μB a cell with the method and the k-mesh, at little cost in energy. r²SCAN+rVV10 would make the clean slab a stronger magnet, and 10 meV an atom lower than without spin, but that state isn't used.", "method": "Plane-wave PAW DFT. rev-vdW-DF2 made the structures and vibrations, from starts that learned potentials proposed, and r²SCAN+rVV10, optB88-vdW and RPBE are single points on those structures. optB88-vdW is close kin to rev-vdW-DF2, so their agreement shows little, and RPBE has no dispersion, so it binds large fragments too weakly. A star marks what is adsorbed. Each fragment is alone in its cell on a clean face, where a film that grows is crowded and rough. Energies are electronic, with no zero-point energy unless they say so. The slab is Ti54Si36, with its lowest 48 atoms held, in a cell of 1.44 nm² by 25 Å, with a dipole correction. Its k-mesh is 2×2 shifted for structures and 3×3 shifted for energies, which are extrapolated from a Gaussian smearing of 0.2 eV. Each energy had a search for lower electronic states. rev-vdW-DF2's also tested for a magnet, and the other methods have spin only where it found one. Free molecules and solids were relaxed in rev-vdW-DF2 too, in cells and meshes of their own, and each method has one cutoff for them and the slab. Atoms count as bonded within 1.22 times the sum of their covalent radii plus 0.1 Å, and hollows of different stacking aren't told apart. Wavenumbers are with the slab held still, so by the reduced mass the stretch of a bond to one of its atoms is too low, by up to about half where that atom is much the lighter.", "search": "The learned potential PET-MAD relaxed 112 starts, which were made by docking it at random sites. It then tried 64 changes to the lowest. Another learned potential relaxed 144 more starts. DFT relaxed 2 of the proposed structures.", "known_errors": ["Against 9 binding energies of H, O and small molecules on Ru, Rh and Ir, derived from measurements, the mean absolute error was 0.33 eV (29% of the mean size) in rev-vdW-DF2, 0.49 (43%) in r²SCAN+rVV10, 0.33 (29%) in optB88-vdW and 0.29 (25%) in RPBE. In rev-vdW-DF2, all of them were too strong. RPBE's error is mostly that of NH₃ and two alkanes, which it binds too weakly or not at all. In rev-vdW-DF2, 7 differences between them of over 0.2 eV (0.61 on average) were 25% off, and 100% had the right sign. So rev-vdW-DF2 missed our pass mark (0.2 eV and 25%, with differences under 50% off and 85% right in sign). Trends between faces are barely tested. No measured case had a halogen, a precursor or a large ligand, or was on Mo or a compound.", "A random 75 early fragments were searched again, about three times as hard and from another seed. In rev-vdW-DF2 that found a state over 0.1 eV lower (3% of a mean formation energy) in 6 of them, by at most 0.8 eV. The larger ones among them had had about 50 to 65 starts on PET-MAD, where later ones have 112."], "formation_energy_eV": {"reaction": "3 CH4(g) → CH3CC* + 4.5 H2(g)", "rev-vdW-DF2": 1.34, "r²SCAN+rVV10": 1.65, "optB88-vdW": 1.39, "RPBE": 2.43, "range": "1.09 eV, 64% of their mean size (0.31 eV without RPBE)", "signs": "agree"}, "in_rev-vdW-DF2": {"bonded": "C to 3 Ti; C to 1 Si and 2 Ti", "bonds_to_the_slab_Å": {"C1–Ti(s)": [1.97, 2.13, 2.13], "C2–Si(s)": [1.98], "C2–Ti(s)": [2.25, 2.26]}, "own_bonds_Å": {"C1–C2": 1.41, "C2–C3": 1.52, "C3–H4": 1.1, "C3–H5": 1.1, "C3–H6": 1.1}, "bader_charge_e": -1.88, "bader_charges_e": {"C1": -1.04, "C2": -0.89, "C3": 0.04, "H4": 0.01, "H5": 0.01, "H6": -0.0}, "work_function_eV": {"clean": 4.54, "with_it": 4.46}, "d_band_centre_of_the_bonded_atoms_when_clean_eV": 0.95, "moment_of_the_cell_μB": {"clean": 2.07, "with_it": 1.31}, "largest_move_of_a_slab_atom_Å": 0.25, "wavenumbers_cm-1": "37 121 183 330 383 387 519 595 927 983 1038 1288 1353 1419 1427 2922 2982 2995", "poses_and_their_eV_above_it_on_the_structures_mesh": [["C to 3 Ti; C to 1 Si and 2 Ti", 0.0], ["C to 1 Si and 2 Ti; C to 3 Ti; C to 1 Ti", 0.15]], "structure_Å": "C1 0.00 0.00 0.93; C2 0.00 1.35 1.33; C3 0.00 1.80 2.79; H4 -0.94 1.49 3.28; H5 0.83 1.33 3.34; H6 0.09 2.89 2.88; Ti(s) 0.00 -1.68 -0.10; Ti(s) -1.61 0.86 -0.17; Ti(s) 1.61 0.86 -0.17; Si(s) 0.00 2.83 0.02"}, "doubts": ["Some of these results are doubtful; see the notes after them."], "notes_on_the_results": {"doubts": ["It has no spin in r²SCAN+rVV10, which would make the slab a stronger magnet. Its energy includes rev-vdW-DF2's change with spin less the clean slab's, of -0.01 eV.", "It had the program's warning on its electronic state: unconfirmed state."]}, "run_times": ["a search for a fragment's poses with the learned potential PET-MAD (96 atoms): 766 s on 16 vCPUs (AMD EPYC).", "relaxations with a learned potential, and not DFT (96 atoms): 24 s on one shared H100.", "rev-vdW-DF2 relaxation of a slab, 3 runs (90 to 96 atoms): 360 to 1,423 s each on 16 vCPUs (AMD EPYC, Intel Xeon).", "rev-vdW-DF2 single point on a slab, with a search for lower electronic states, 5 runs (90 to 96 atoms): 38 to 9,352 s each on 16 vCPUs (AMD EPYC, Intel Xeon).", "r²SCAN+rVV10 single point on a slab, with a search for lower electronic states, 2 runs (90 to 96 atoms): 210 to 334 s each on 16 vCPUs (AMD EPYC, Intel Xeon).", "optB88-vdW single point on a slab, with a search for lower electronic states, 2 runs (90 to 96 atoms): 889 to 936 s each on 16 vCPUs (AMD EPYC).", "RPBE single point on a slab, with a search for lower electronic states, 2 runs (90 to 96 atoms): 1,175 to 2,345 s each on 16 vCPUs (AMD EPYC, Intel Xeon).", "rev-vdW-DF2 force constants of an adsorbate by finite differences in the DFT code (96 atoms): 2,036 s on 16 vCPUs (Intel Xeon)."]}